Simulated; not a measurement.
{"formula": "TiAs2Te6", "space_group": "C2/m", "property": "Bader charges", "method": {"name": "r²SCAN+rVV10, with Bader's analysis of the density", "program": "our DFT code", "known_error": "In our tests on over 100 crystals, our DFT code's and VASP's mean charges of an element differed by 0.01 e in the median, and by about 0.3 e at most, in perchlorates, where our DFT code's match a calculation with all the electrons."}, "notes": ["Sites are numbered by element in the order of the structure's list, and are given only where an element's atoms differ by 0.05 e or more.", "A Bader charge is not an oxidation state: in a salt it's usually smaller, and in an alloy it also counts how the atoms share the space.", "Our own script averages the atoms' charges, and gives any maximum of the density on a bond between two like atoms of a non-metal or metalloid to those atoms.", "Electrons between the atoms, as in an electride, count as an atom's unless the density has a maximum there.", "The values leave out spin–orbit coupling."], "values": {"mean_charges_e": {"Ti": 1.48, "As": 0.16, "Te": -0.3}, "charges_of_unlike_sites_e": {"Te1": -0.31, "Te2": -0.05, "Te3": -0.54}, "mean_basin_volumes_Å3": {"Ti": 11.0, "As": 19.7, "Te": 33.8}}, "structure": {"cell": {"a": 14.411, "b": 3.766, "c": 9.519, "beta": 101.78}, "sites": [["Ti", "2a", 0, 0, 0], ["As", "4i", 0.3297, 0, 0.6628], ["Te", "4i", 0.0157, 0, 0.2958], ["Te", "4i", 0.3168, 0, 0.3587], ["Te", "4i", 0.3579, 0, 0.9728]], "relaxed_in": "r²SCAN+rVV10", "starting_structure": "a calculated one from the Alexandria database"}, "ground_state": {"method": "r²SCAN+rVV10", "program": "our DFT code", "energy_above_hull_meV_per_atom": 71, "magnetic_order": "none"}, "run_times": {"this_property": ["Our DFT code, r²SCAN+rVV10 single point with Bader charges (9 atoms, 432 k-points): 19 s on 16 vCPUs (AMD EPYC)."]}}